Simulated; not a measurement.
{"formula": "Sc2PdGe2", "space_group": "P4/mbm", "property": "relaxed structure and formation energy", "method": {"name": "r²SCAN", "program": "dft", "known_error": "On alloys and other crystals with few anions or none in our tests, it missed measured formation enthalpies by 0.05 eV per atom and volumes by 1.5% on average. Its competing phases and elements may have used any of our builds. Put on one zero, their energies agreed within 0.13 meV per atom in nine of ten, but about one magnetic run in fifty ended in another state."}, "notes": ["A learned potential took the relaxation's first steps, and DFT finished it. No distortion of lower symmetry was looked for, except any that an order of spins or orbitals brings, so the crystal may be unstable against one.", "The hull is built from a list of measured and predicted phases of these elements, in the same method. Most of those were relaxed by a learned potential and then loosely by DFT, which in a few left the potential's cell as it was.", "In our tests the cohesive energies of 22 transition metals missed by 0.4 eV per atom on average, and a compound carries its elements' errors in proportion.", "The states at the Fermi level are averaged over about 0.1 eV.", "The formation energy is relative to hcp Sc (ferromagnetic in r²SCAN, unlike the real metal; the moments lower that metal by about 40 meV per Sc atom), fcc Pd (ferromagnetic in r²SCAN, unlike the real metal; the moments lower that metal by about 10 meV per Pd atom) and diamond Ge.", "Our list of phases has no other structure of this formula, so none was compared."], "structure": {"cell": {"a": 6.57, "c": 4.136}, "sites": [["Sc", "4g", 0.1694, 0.6694, 0], ["Pd", "2b", 0, 0, 0.5], ["Ge", "4h", 0.3624, 0.8624, 0.5]], "relaxed_in": "r²SCAN", "before_relaxation": {"source": "a calculated one from the Alexandria database", "space_group": "P4/mbm", "cell": {"a": 6.611, "c": 4.147}, "sites": [["Sc", "4g", 0.1688, 0.6688, 0], ["Pd", "2b", 0, 0, 0.5], ["Ge", "4h", 0.3622, 0.8622, 0.5]]}}, "values": {"formation_energy_eV_per_atom": -0.915, "energy_above_hull_meV_per_atom": 27, "cohesive_energy_eV_per_atom": 4.9, "band_gap_eV": 0.0, "states_at_fermi_level_per_eV_per_atom": 0.59, "unenhanced_sommerfeld_coefficient_mJ_per_K2_per_mol_of_atoms": 1.38, "density_g_per_cm3": 6.35, "volume_Å3_per_atom": 17.85, "magnetic_order": "none", "dimensions_of_bonding": 3, "is_polar": false, "nearest_neighbours_Å": {"Pd–Ge": 2.55, "Sc–Ge": 2.74}, "neighbours": {"Sc": "6 Ge (2 at 2.74 and 4 at 2.90 Å), 5 Sc (1 at 3.15 and 4 at 3.45 Å) and 4 Pd at 3.20 Å", "Pd": "4 Ge at 2.55 Å and 8 Sc at 3.20 Å [cuboctahedron]", "Ge": "2 Pd at 2.55 Å, 1 Ge at 2.56 Å and 6 Sc (2 at 2.74 and 4 at 2.90 Å)"}, "lowest_mixture_of_other_formulas": [{"formula": "ScPdGe", "space_group": "P-62m", "share_of_atoms": 0.6, "formation_energy_eV_per_atom": -0.973, "structure_is_from": "the Materials Project"}, {"formula": "ScGe", "space_group": "Cmcm", "share_of_atoms": 0.4, "formation_energy_eV_per_atom": -0.895, "structure_is_from": "the Materials Project"}], "energy_above_that_mixture_meV_per_atom": 27}, "notes_on_the_results": {"notes": ["The relaxed crystal is itself among the listed phases, one from OQMD.", "No lower state came from starting with parallel or opposed spins."]}, "run_times": {"relaxation_and_ground_state": ["The learned potential PET-MAD, first guess at the structure, which DFT may not use (10 atoms): 13 s on 4 vCPUs (AMD EPYC).", "r²SCAN single point, 11 runs: from 8 s (10 atoms, 180 k-points, light settings) to 36 s (20 atoms, 96 k-points, spin-polarised, light settings) on 4 vCPUs (AMD EPYC), summing to 3.5 min.", "r²SCAN single point (20 atoms, 96 k-points, spin-polarised, light settings): 11 s on 16 vCPUs (AMD EPYC).", "r²SCAN relaxation (10 atoms, 192 k-points, 5 steps): 18 s on 4 vCPUs (AMD EPYC).", "r²SCAN single point with band energies (10 atoms, 250 k-points, bands at 138 k-points): 10 s on 16 vCPUs (AMD EPYC).", "Together these used 22 vCPU-minutes."]}}